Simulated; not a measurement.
{"formula": "GaTi4Te8", "space_group": "F-43m", "property": "relaxed structure and formation energy", "method": {"name": "r²SCAN+rVV10", "program": "dft", "known_error": "On compounds with a large volume per atom in our tests, it missed measured formation enthalpies by 0.06 eV per atom and volumes by 1.7% on average. Its competing phases and elements may have used any of our builds. Put on one zero, their energies agreed within 0.13 meV per atom in nine of ten, but about one magnetic run in fifty ended in another state."}, "notes": ["A learned potential took the relaxation's first steps, and DFT finished it. No distortion of lower symmetry was looked for, except any that an order of spins or orbitals brings, so the crystal may be unstable against one.", "The hull is built from a list of measured and predicted phases of these elements, in the same method. Most of those were relaxed by a learned potential and then loosely by DFT, which in a few left the potential's cell as it was.", "In our tests the cohesive energies of 22 transition metals missed by 0.4 eV per atom on average, and a compound carries its elements' errors in proportion.", "A label such as Te1 counts that element's sites, in the structure's order.", "Our list of phases has no other structure of this formula, so none was compared.", "r²SCAN+rVV10 can give a metal moments that are too large, or that the real one lacks, and can choose the wrong order."], "caution": "Some of these results are doubtful; see the notes after them.", "values": {"formation_energy_eV_per_atom": -0.772, "energy_above_hull_meV_per_atom": 13, "cohesive_energy_eV_per_atom": 4.06, "band_gap_eV": 0.0, "states_at_fermi_level_per_eV_per_atom": 0.14, "unenhanced_sommerfeld_coefficient_mJ_per_K2_per_mol_of_atoms": 0.33, "density_g_per_cm3": 5.99, "volume_Å3_per_atom": 27.35, "magnetic_order": "antiferromagnetic", "kind_of_order_is_decided_in_this_method": true, "net_moment_μB_per_formula_unit": 0.0, "formation_energy_with_spin_orbit_eV_per_atom": -0.765, "band_gap_with_spin_orbit_eV": 0.0, "states_at_fermi_level_with_spin_orbit_per_eV_per_atom": null, "dimensions_of_bonding": 3, "is_polar": false, "nearest_neighbours_Å": {"Ga–Te": 2.63, "Ti–Te": 2.71}, "neighbours": {"Ga": "4 Te at 2.63 Å [GaTe₄ tetrahedron]", "Ti": "6 Te (3 at 2.71 and 3 at 2.92 Å) and 3 Ti at 3.45 Å [TiTe₆ octahedron, angles 78 to 100°]", "Te1": "1 Ga at 2.63 Å and 3 Ti at 2.92 Å", "Te2": "3 Ti at 2.71 Å"}, "lowest_mixture_of_other_formulas": [{"formula": "Ti5Te8", "space_group": "C2/m", "share_of_atoms": 0.5, "formation_energy_eV_per_atom": -0.867, "structure_is_from": "the Materials Project"}, {"formula": "TiTe2", "space_group": "P-3m1", "share_of_atoms": 0.346, "formation_energy_eV_per_atom": -0.83, "structure_is_from": "the Materials Project"}, {"formula": "GaTe", "space_group": "C2/m", "share_of_atoms": 0.154, "formation_energy_eV_per_atom": -0.416, "structure_is_from": "the Materials Project"}], "energy_above_that_mixture_meV_per_atom": 13}, "structure": {"cell": {"a": 11.246}, "sites": [["Ga", "4a", 0, 0, 0], ["Ti", "16e", 0.3916, 0.3916, 0.3916], ["Te", "16e", 0.1352, 0.1352, 0.1352], ["Te", "16e", 0.6307, 0.6307, 0.6307]], "relaxed_in": "r²SCAN+rVV10", "before_relaxation": {"source": "a calculated one from the Open Quantum Materials Database", "space_group": "F-43m", "cell": {"a": 11.279}, "sites": [["Ga", "4a", 0, 0, 0], ["Ti", "16e", 0.3931, 0.3931, 0.3931], ["Te", "16e", 0.1368, 0.1368, 0.1368], ["Te", "16e", 0.6315, 0.6315, 0.6315]]}}, "notes_on_the_results": {"notes": ["The values with spin–orbit coupling rest on a further run, with no atom moved and the spins started along c. All the others leave it out. The states vary steeply with energy near the Fermi level, so their average can be far from the density at that level itself.", "The states at the Fermi level are averaged over about 0.1 eV. Its bands overlap so little that this average may be what gives it most of them, so they and the Sommerfeld coefficient are only rough.", "Through its 4 Te, Ga shares corners with 12 Ti. Through its 6 Te, Ti shares edges with 6 Ti, and corners with 3 Ga.", "The formation energy is relative to α-Ga, ω-Ti (lower in r²SCAN+rVV10 than its usual form) and trigonal Te.", "The relaxed crystal is itself among the listed phases, one built by analogy with a form of GaTi₄S₈.", "In its magnetic order, a distortion shifts atoms by up to 0.09 Å, which is averaged out in the structure that is given. Before that averaging, 1/4 of Ti has 6 Te (3 at 2.70 and 3 at 2.90 Å) and 3/4 has 6 Te at 2.70 to 2.94 Å.", "Any gap is under 0.05 eV, as the valence and conduction bands touch or nearly do.", "With spin–orbit coupling it has no gap, as the valence and conduction bands overlap by at least 0.11 eV. Without it there is none, as they touch.", "Its bands, in r²SCAN+rVV10, touch or overlap only slightly, and that functional can close a real gap."]}, "run_times": {"relaxation_and_ground_state": ["The learned potential PET-MAD, first guess at the structure, which DFT may not use (13 atoms): 12 s on 4 vCPUs (AMD EPYC).", "r²SCAN+rVV10 single point, 4 runs (13 atoms): from 13 s (5×5×5 k-mesh, light settings) to 20 s (128 k-points, spin-polarised, light settings) on 4 vCPUs (AMD EPYC), summing to 70 s.", "r²SCAN+rVV10 single point, 10 runs (spin-polarised): from 15 s (13 atoms, 5×5×5 k-mesh, light settings) to 48 s (26 atoms, 256 k-points) on 16 vCPUs (AMD EPYC), summing to 4.4 min.", "r²SCAN+rVV10 relaxation, 2 runs (spin-polarised): 18 s (13 atoms, 5×5×5 k-mesh, 4 steps) and 98 s (26 atoms, 64 k-points, 8 steps) on 16 vCPUs (AMD EPYC).", "r²SCAN+rVV10 single point (26 atoms, 64 k-points, spin-polarised, light settings): 51 s on 16 vCPUs (AMD EPYC).", "r²SCAN+rVV10 single point with band energies, 2 runs (26 atoms, 256 k-points, spin-polarised): 92 s (bands at 20 k-points) and 1.9 min (bands at 56 k-points) on 16 vCPUs (AMD EPYC).", "r²SCAN+rVV10 single point with density of states (26 atoms, 32 k-points, 256-point k-mesh for the density of states, spin-polarised): 46 s on 16 vCPUs (AMD EPYC).", "r²SCAN+rVV10+SOC single point with density of states (26 atoms, 32 k-points, 256-point k-mesh for the density of states): 3.5 min on 16 vCPUs (AMD EPYC).", "r²SCAN+rVV10+SOC single point with band energies (26 atoms, 32 k-points, bands at 8 k-points): 1.8 min on 16 vCPUs (AMD EPYC).", "Together these used 4.6 vCPU-hours."]}}